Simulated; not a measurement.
{"formula": "MgFe(SeO4)2", "space_group": "I-4m2", "property": "electronic permittivity and Born charges", "method": {"name": "HSE06 perturbation theory, with the ions held, on the structure from r²SCAN+U (U = 2.5 eV on Fe), in its magnetic order and averaged over that order's domains", "program": "dft", "known_error": "In our tests of HSE06 on 15 magnetic insulators, beside four in which it gave no value or didn't finish, the electronic permittivity was typically 6% from the measured one, and no crystal's mean error was much over 10%, except in two compounds of Eu, whose values were 20 and 51% too high."}, "notes": ["The indices and the reflectance, at normal incidence, hold well below the gap and above the vibrations, and the polarisability is by Clausius and Mossotti's relation. A single permittivity is a mean over directions, and the single index and the reflectance follow from the mean electronic permittivity. The principal indices are listed lowest first, and the birefringence is their spread.", "Tensors have x along a and y in the plane of a and b, and a Born tensor is that of the atom at its site's listed position, with a row for each direction of the field. An element's sites are numbered in the structure's order.", "The structure's stability wasn't tested in HSE06.", "The remaining notes are on the crystal's structure and ground state.", "In our tests on oxides, the gap in r²SCAN with a U missed measured ones by 0.5 eV on average, and was about as often too wide as too narrow.", "r²SCAN+U can choose the wrong magnetic order, or give one to a crystal that really has none."], "values": {"electronic_permittivity": 3.14, "refractive_index": 1.77, "principal_refractive_indices": [1.731, 1.731, 1.847], "birefringence": 0.116, "reflectance_below_the_gap": 0.077, "electronic_polarisability_Å3_per_formula_unit": 13.9, "electronic_permittivity_tensor": [[3.0, 0, 0], [0, 3.0, 0], [0, 0, 3.41]], "born_charges_e": [{"site": "Mg", "mean": 2.58, "tensor": [[2.44, 0, 0], [0, 2.44, 0], [0, 0, 2.84]]}, {"site": "Fe", "mean": 2.71, "tensor": [[2.47, 0, 0], [0, 2.47, 0], [0, 0, 3.2]]}, {"site": "Se1", "mean": 3.46, "tensor": [[3.43, 0, 0], [0, 3.43, 0], [0, 0, 3.52]]}, {"site": "Se2", "mean": 3.35, "tensor": [[3.17, 0, 0], [0, 3.17, 0], [0, 0, 3.7]]}, {"site": "O1", "mean": -1.53, "tensor": [[-2.03, 0, -0.58], [0, -0.98, 0], [-0.35, 0, -1.58]]}, {"site": "O2", "mean": -1.49, "tensor": [[-1.83, 0, -0.42], [0, -0.92, 0], [-0.35, 0, -1.73]]}]}, "structure": {"cell": {"a": 6.816, "c": 6.03}, "sites": [["Mg", "2a", 0, 0, 0], ["Fe", "2c", 0, 0.5, 0.25], ["Se", "2b", 0, 0, 0.5], ["Se", "2d", 0, 0.5, 0.75], ["O", "8i", 0.1837, 0, 0.677], ["O", "8i", 0.3149, 0, 0.0749]], "relaxed_in": "r²SCAN+U (U = 2.5 eV on Fe)", "starting_structure": "a calculated one from the Alexandria database"}, "ground_state": {"method": "r²SCAN+U", "program": "dft", "energy_above_hull_meV_per_atom": 132, "magnetic_order": "antiferromagnetic"}, "run_times": {"this_property": ["HSE06 single point (24 atoms, 18 k-points, spin-polarised): 3.3 min on 16 vCPUs (Intel Xeon).", "HSE06 DFPT permittivity and Born charges with their ground state (24 atoms, 18 k-points, further k-points of its own for the field's response, spin-polarised): 4.3 min on 32 vCPUs (Intel Xeon).", "Together these used 3.2 vCPU-hours."]}}